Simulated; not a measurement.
{"formula": "PuPd2Si2", "space_group": "I4/mmm", "property": "electric field gradients and quadrupole couplings", "method": {"name": "r²SCAN", "program": "our DFT code", "known_error": "In our tests on 74 crystals, none a known magnet or with a U, 83 quadrupole couplings lay typically 10% from the measured ones, but small ones can be far off, and in four salts with nearly degenerate d orbitals Fe's Mössbauer splittings were mostly 1.6 to 3 times too large."}, "notes": ["The gradients are for atoms at rest. Vzz is the tensor's principal value of largest size. A coupling is the size of eQVzz/h, for the isotope's tabulated quadrupole moment Q (Stone, IAEA, INDC(NDS)-0833, 2021).", "Spin–orbit coupling is left out, which can move the gradients at and beside Pu. In our tests it moved some heavy elements' by next to nothing, and Bi's in Bi₂Se₃ by over half.", "The gradient at Pd is what is left of large parts that cancel. In our repeats of gradients over 0.3 × 10²¹ V/m² that passed our other checks, our DFT code's and VASP's sizes differed by over a quarter at 3 of 36 sites of Pd and 12 of 55 of Pt.", "The gradients are those of the magnetic state, whose order, uneven filling of the orbitals or slight distortion can give a site a gradient or an asymmetry that the structure's symmetry forbids. Where it makes a site's atoms differ, the largest is given. An NQR line leaves out the hyperfine field of that order, which would split it.", "The remaining notes are on the crystal's structure and ground state.", "A partly filled 5f shell has several states in r²SCAN, and a calculation can end in one that is up to 0.1 eV per atom above the lowest, with another gap and another ranking of the magnetic orders. In our tests, r²SCAN's volumes for metals with moments on plutonium ran from 6% too small to 10% too large.", "The ground state's moments on plutonium are the spins alone, without the orbital moments that spin–orbit coupling brings. The real moments on plutonium, and their order, may be quite different, and in many such metals they vanish.", "DFT can miss strong correlation in the 5f bands of plutonium, so the real states at the Fermi level may be quite different.", "r²SCAN can give a metal moments that are too large, or that the real one lacks, and can choose the wrong order."], "caution": "Some of these results are doubtful; see the notes after them.", "structure": {"cell": {"a": 4.138, "c": 10.077}, "sites": [["Pu", "2a", 0, 0, 0], ["Pd", "4d", 0, 0.5, 0.25], ["Si", "4e", 0, 0, 0.3843]], "relaxed_in": "r²SCAN", "starting_structure": "a calculated one from the Materials Project"}, "values": {"sites": {"Pu": {"Vzz_1e21_V_per_m2": null}, "Pd": {"Vzz_1e21_V_per_m2": -0.37, "asymmetry": 0.83, "Vzz_axis": "at 42° to its shortest bond (to Si)", "isotope": "105Pd", "quadrupole_coupling_size_MHz": 5.91, "highest_NQR_line_MHz": 1.61}, "Si": {"Vzz_1e21_V_per_m2": 1.23, "asymmetry": 0.44}}}, "ground_state": {"method": "r²SCAN", "program": "our DFT code", "energy_above_hull_meV_per_atom": 0, "magnetic_order": "antiferromagnetic"}, "notes_on_the_results": {"notes": ["In 10²¹ V/m², Vzz comes out as +17.2 (asymmetry 0.02) at Pu. That isn't given as a value, since the f shell may be partly filled, and this calculation can't be relied on for which of its orbitals are filled.", "By Löwdin's projections, Pd's d orbitals hold 9.24 electrons, and dxy + dx²−y² − (dxz + dyz)/2 − dz² is +0.03, with z along the axis of Vzz. These counts move charge from anions to cations, so they compare only between sites with like neighbours, and to about 0.03 electron. A positive imbalance makes Vzz more positive, but uneven p orbitals, which aren't counted, often outweigh it.", "At Si, a coarser mesh of k-points may change the gradient by up to a quarter, or by 0.04 × 10²¹ V/m² where it is small.", "Where the asymmetry is near 1, Vzz's sign and axis say little.", "The remaining notes are on the crystal's structure and ground state.", "In its magnetic order, a distortion strains the crystal by up to 0.3% and shifts atoms by up to 0.03 Å, which is averaged out in the structure that is given.", "Spin–orbit coupling takes the ground state's density of states at the Fermi level from 0.85 to 0.67 per eV per atom. So large a change may come from a sharp peak, and is then unreliable."]}, "run_times": {"this_property": ["Our DFT code, r²SCAN single point with electric field gradients, 2 runs (10 atoms, spin-polarised): 2.2 min (1,152 k-points) and 4.1 min (2,304 k-points) on 16 vCPUs (AMD EPYC).", "Our DFT code, r²SCAN single point (10 atoms, 480 k-points, spin-polarised): 55 s on 16 vCPUs (AMD EPYC).", "Together these used 1.9 vCPU-hours."]}}